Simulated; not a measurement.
{"formula": "Ni4IrGa5", "space_group": "P4/mmm", "property": "optical response and colour of a metal", "method": {"name": "r²SCAN", "program": "dft", "known_error": "In our tests on 21 metals, its reflectance near 633 nm missed the measured one by 4 percentage points in the median, but by 19 to 28 in copper, TiN and AuAl₂, and in an earlier test by 38 in VN."}, "notes": ["The spectrum is that of independent particles, without local fields or spin–orbit coupling. The free electrons' damping isn't calculated, but taken as 0.1 eV. The transitions between bands are smeared by 0.1 eV, and their lifetimes, which would smooth peaks and dips, are left out.", "A reflectance is a flat surface's at normal incidence, and the colour is that of its mirror reflection in daylight. They and ε are means over polarisations. The film is free-standing and has that mean ε, and the sunlight is AM1.5G. The sphere is far smaller than the wavelength, and a value for a range is a mean over photon energy.", "The lowest plasmon is taken as the first energy at which ε₁ rises through zero with an ε₂ under 2, or under 5 if that zero is sharp. The strongest peak of energy loss can lie far higher. Over 8 eV ε₁ often grazes zero, so the plasmon can be many eV wide, and another zero could have counted. Its energy hasn't been tested against measurement."], "values": {"unscreened_plasma_energy_of_free_electrons_eV": 5.86, "least_unscreened_plasma_energy_over_polarisations_eV": 5.57, "polarisation_of_plasmon_and_onset": "none, as they are those of the mean ε", "lowest_plasmon_eV": 18.88, "interband_onset_eV": null, "reflectance_percent": {"450 nm": 44, "550 nm": 42, "633 nm": 46, "650 nm": 48}, "permittivity_at_633_nm": {"ε1": -1.1, "ε2": 11}, "interband_ε2": {"0.5 eV": 46, "0.75 eV": 17, "1 eV": 9.2, "1.25 eV": 14, "1.5 eV": 14, "2 eV": 11, "3 eV": 8.9, "5 eV": 10}, "plasmonic_quality_−ε1/ε2_at_633_nm": 0.1, "colour_CIELAB": {"L*": 72, "a*": 1, "b*": 0, "C*": 1}, "sunlight_absorbed_by_an_opaque_piece_percent": 41, "daylight_through_a_10_nm_film_percent": 36, "width_of_hyperbolic_range_eV": 0.0, "absorption_of_a_small_sphere_in_water_um2_per_um3": {"400 to 700 nm": 21, "700 to 1350 nm": 8.0}, "mean_interband_ε2_from_800_to_2500_nm": 17}, "structure": {"cell": {"a": 2.91, "c": 14.559}, "sites": [["Ni", "2g", 0, 0, 0.2079], ["Ni", "2g", 0, 0, 0.403], ["Ir", "1a", 0, 0, 0], ["Ga", "1d", 0.5, 0.5, 0.5], ["Ga", "2h", 0.5, 0.5, 0.1108], ["Ga", "2h", 0.5, 0.5, 0.3056]], "relaxed_in": "r²SCAN", "starting_structure": "a calculated one from the Alexandria database"}, "ground_state": {"method": "r²SCAN", "program": "dft", "energy_above_hull_meV_per_atom": 53, "magnetic_order": "none"}, "notes_on_the_results": {"notes": ["The free electrons' plasma energy is 5.86 eV (6.0 across c and 5.6 along c). The mean ε₁ first rises through zero at 2.04 eV, but with an ε₂ of 11 that is too damped to count as a plasmon. The lowest zero that is sharp, or has little loss, is the plasmon at 18.88 eV.", "Up to 8 eV, the mean ε₂ of the transitions between bands has local peaks of 14 at 1.4 eV and 15 at 6.0 eV. It is already over 1 at 0.3 eV, the lowest energy that is looked at, so no onset is given. A clear window, in which it stays under 1 just above the plasmon, is looked for only where the plasmon lies under 5 eV.", "Between 0.5 and 5 eV, a small sphere of it in water absorbs with its most prominent peak at 3.16 eV, where its cross-section for each volume is 29 μm² per μm³ and ε is 1.4 + 8.6i for the polarisation that absorbs most. The sphere's plasmon needs ε₁ near −3.5 and a small ε₂."]}, "run_times": {"this_property": ["r²SCAN single point with independent-particle optics (10 atoms, 484 k-points, 242-point k-mesh for the optics, 144 bands, k·p interpolation between the k-points): 95 s on 4 vCPUs (AMD EPYC)."]}}